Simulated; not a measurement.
{"formula": "Cd2Sn3O8", "space_group": "C2/m", "property": "electric field gradients and quadrupole couplings", "method": {"name": "r²SCAN", "program": "dft", "known_error": "In our tests on 74 crystals, 83 quadrupole couplings of various elements lay typically 10% from the measured ones, and within 25% four times in five, though small ones can be far off."}, "notes": ["The gradients are for atoms at rest. Vzz is the tensor's principal value of largest size. A coupling is the size of eQVzz/h, for the isotope's tabulated quadrupole moment Q (Stone, IAEA, INDC(NDS)-0833, 2021). A site's number counts its element's sites in the structure's order.", "Spin–orbit coupling is left out, which can move the gradients at and beside Sn. In our tests it moved some heavy elements' by next to nothing, and Bi's in Bi₂Se₃ by over half.", "The remaining notes are on the crystal's structure and ground state.", "The gap of an oxide of Zn, Cd, In or tetravalent Sn in r²SCAN is often half the real one."], "caution": "Some of these results are doubtful; see the notes after them.", "values": {"sites": {"Cd": {"Vzz_1e21_V_per_m2": 5.61, "asymmetry": 0.97}, "Sn1": {"Vzz_1e21_V_per_m2": -6.84, "asymmetry": 0.81}, "Sn2": {"Vzz_1e21_V_per_m2": 6.09, "asymmetry": 0.53}, "O1": {"Vzz_1e21_V_per_m2": -5.09, "asymmetry": 0.07, "Vzz_axis": "at 70° to its shortest bond (to Sn)", "isotope": "17O", "quadrupole_coupling_size_MHz": 3.15, "highest_NQR_line_MHz": 0.944}, "O2": {"Vzz_1e21_V_per_m2": -9.12, "asymmetry": 0.21, "Vzz_axis": "at 82° to its shortest bond (to Sn)", "isotope": "17O", "quadrupole_coupling_size_MHz": 5.64, "highest_NQR_line_MHz": 1.68}, "O3": {"Vzz_1e21_V_per_m2": -4.66, "asymmetry": 0.46, "Vzz_axis": "at 86° to its shortest bond (to Sn)", "isotope": "17O", "quadrupole_coupling_size_MHz": 2.88, "highest_NQR_line_MHz": 0.833}}}, "structure": {"cell": {"a": 10.9, "b": 6.31, "c": 5.377, "beta": 107.23}, "sites": [["Cd", "4i", 0.2858, 0, 0.867], ["Sn", "2a", 0, 0, 0], ["Sn", "4h", 0, 0.2588, 0.5], ["O", "4i", 0.1005, 0, 0.3953], ["O", "4i", 0.3939, 0, 0.5807], ["O", "8j", 0.1122, 0.222, 0.8841]], "relaxed_in": "r²SCAN", "starting_structure": "a calculated one from the Alexandria database"}, "ground_state": {"method": "r²SCAN", "program": "dft", "energy_above_hull_meV_per_atom": 41, "magnetic_order": "none"}, "notes_on_the_results": {"notes": ["By Löwdin's projections, O1's p orbital along the axis of Vzz holds 1.79 electrons, and the two across it 1.64 each on average; O2's p orbital along the axis of Vzz holds 1.87 electrons, and the two across it 1.64 each on average; O3's p orbital along the axis of Vzz holds 1.82 electrons, and the two across it 1.67 each on average. These counts move charge from anions to cations, so they compare only between sites with like neighbours, and to about 0.03 electron. In our tests such counts followed large changes of a gradient, but not always those of about 10%.", "Where the asymmetry is near 1, Vzz's sign and axis say little."]}, "run_times": {"this_property": ["r²SCAN single point with electric field gradients (13 atoms, 216 k-points): 23 s on 4 vCPUs (Intel Xeon).", "r²SCAN single point (13 atoms, 216 k-points): 21 s on 4 vCPUs (Intel Xeon).", "Together these used 2.9 vCPU-minutes."]}}